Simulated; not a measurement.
{"material": "amorphous Ta₅₆Hf₁₇Al₁₅Zr₁₂ oxide", "family": "optical oxide films and glasses", "design": {"base": "Ta", "second": "Zr", "second_percent": 12, "third": "Hf", "third_percent": 17, "fourth": "Al", "fourth_percent": 15}, "nominal_atomic_percent": {"Al": 4.68, "Hf": 5.3, "O": 68.8, "Ta": 17.47, "Zr": 3.74}, "method": "One cell of this glass, which learned potentials quenched from the melt and DFT then relaxed. One cell's values scatter about the glass's. Springs kept the hot anions from pairing. So fast a quench leaves more disorder than a real glass has, and the composition may really crystallise or unmix. VASP then calculated the cells in r²SCAN+rVV10 at one k-point, without spin. A cell counts as relaxed if no force is over 0.15 eV/Å. A learned potential proposes how the ions follow a strain or a field, and directions in which it slides are pinned. That can leave one cell's modulus a fifth too high. The moduli are Voigt's averages, an upper bound. Neighbours are counted within 1.32 times the cation's usual distance to its three nearest anions, and their means are over the cations. The mean bond length averages each kind of bond's median. The formation energy is from the elements' crystals and molecules, whose runs had their own cutoff and k-meshes, with no correction. The electrons' responses are plain r²SCAN's. The spectrum is of independent electrons on a finer mesh, with the empty bands raised by HSE06's shift. Tauc's line is fitted where α is 30,000 to 200,000 per cm, and no gap is given where it ends well below the cells' lowest transitions. The index is at 633 nm, from ε∞ in a finite field, with that spectrum's dispersion.", "check_against_measurements": {"summary": "Against measurements on dense films and bulk glasses of oxides and oxynitrides, this method's mean error, and its root-mean-square error in a change, were: density 1% low and 5% (45 cases); Young's modulus 18% low and 21% (29 cases); index 1% high and 3% (34 cases); dielectric constant κ 3% low and 37% (76 cases); Tauc gap 13% low and 23% (31 cases, and 1 with no value). Over amorphous materials of all sorts, they were 1% high and 2% for 50 bond lengths, and 1% high and 13% for 53 coordination numbers. No formation energy or thermal conductivity was compared.", "properties": {"density": {"bar": "met", "least_change_taken_as_resolved": "12%"}, "Young's modulus": {"bar": "missed, with an error in a change of 21% (23% among films), against a bar of 11% and 64% for predicting no change", "least_change_taken_as_resolved": "26%"}, "refractive index": {"bar": "missed, with an error in a change of 4.1% among films, against a bar of 3.5% and 19% for predicting no change", "least_change_taken_as_resolved": "7%"}, "dielectric constant κ": {"bar": "missed, with an error in a change of 37% (45% among films), against a bar of 15% and 90% for predicting no change", "least_change_taken_as_resolved": "57%"}, "Tauc gap": {"bar": "missed, with an error in a change of 23%, against a bar of 9% and 39% for predicting no change", "least_change_taken_as_resolved": "26%"}, "mean bond length": {"bar": "missed, with an error in a change of 2.7% among films, against a bar of 2% and 22% for predicting no change", "least_change_taken_as_resolved": "4%"}, "mean coordination number": {"bar": "missed, with an error in a change of 13% (15% among films), against a bar of 10% and 69% for predicting no change", "least_change_taken_as_resolved": "17%"}}}, "atoms_in_the_cell": {"Al": 5, "Hf": 6, "O": 68, "Ta": 17, "Zr": 3}, "density_g_per_cm3": 6.817, "youngs_modulus_gpa": 86.339, "mean_coordination": 5.419, "mean_bond_length_angstrom": 1.97, "formation_energy_ev_per_atom": -3.211, "static_dielectric_constant": 13.141, "refractive_index": 1.98, "tauc_gap_ev": 4.93, "bulk_modulus_gpa": 68.207, "shear_modulus_gpa": 33.49, "electronic_dielectric_constant": 3.786, "hse06_gap_between_levels_at_gamma_ev": 4.224, "failures": [], "structure_from_the_learned_potential": {"cubic_cell_side_angstrom": 11.151, "positions_angstrom": {"Al": [[3.99, 0.692, 10.212], [0.222, 7.015, 11.068], [2.741, 2.284, 2.943], [3.082, 8.33, 3.383], [2.166, 10.882, 4.235]], "Hf": [[7.145, 3.307, 7.347], [10.822, 9.3, 4.584], [0.275, 1.955, 10.868], [1.11, 0.928, 6.912], [4.342, 3.208, 0.587], [7.771, 5.592, 10.555]], "O": [[6.248, 3.968, 0.576], [6.485, 9.372, 10.162], [9.442, 1.616, 10.355], [3.926, 8.051, 4.957], [8.969, 9.74, 5.42], [0.718, 3.785, 10.048], [3.562, 10.351, 10.903], [0.25, 1.453, 8.764], [7.248, 3.986, 9.288], [1.709, 0.985, 3.168], [1.084, 5.445, 5.971], [4.339, 1.719, 2.232], [0.355, 8.328, 1.075], [7.682, 1.874, 1.585], [6.884, 7.56, 5.654], [7.833, 2.792, 5.47], [9.113, 6.532, 6.994], [6.192, 6.214, 9.217], [2.499, 6.627, 3.237], [4.289, 5.119, 1.701], [0.216, 7.838, 9.503], [7.387, 8.805, 7.667], [5.887, 10.481, 1.342], [2.914, 5.066, 7.894], [4.141, 0.412, 8.499], [3.965, 4.529, 10.112], [5.371, 1.734, 10.7], [5.328, 2.52, 6.863], [2.769, 3.331, 4.365], [1.581, 9.206, 3.737], [6.164, 3.714, 3.337], [1.727, 6.171, 0.281], [0.728, 10.823, 5.379], [9.918, 6.074, 0.318], [7.026, 6.436, 1.022], [4.109, 7.347, 10.374], [10.266, 7.323, 4.265], [7.489, 1.526, 8.655], [10.121, 0.954, 6.602], [9.545, 2.086, 3.834], [5.819, 6.418, 3.657], [1.44, 10.3, 7.995], [9.887, 4.588, 5.181], [8.45, 4.44, 2.682], [3.963, 5.171, 5.586], [0.637, 2.779, 5.866], [10.725, 2.823, 1.339], [0.276, 8.065, 6.455], [3.813, 10.408, 3.629], [2.532, 2.572, 7.366], [6.018, 10.816, 6.412], [9.233, 3.069, 7.534], [0.376, 5.133, 2.433], [4.081, 8.324, 1.966], [2.786, 1.998, 10.515], [6.436, 9.746, 3.952], [2.464, 3.461, 1.62], [6.503, 1.134, 3.948], [3.031, 0.522, 5.807], [5.134, 7.078, 7.322], [2.803, 7.621, 8.184], [10.096, 10.107, 2.894], [9.092, 9.478, 0.038], [9.17, 10.488, 8.639], [6.782, 5.181, 6.713], [8.405, 7.206, 9.375], [0.448, 0.07, 0.399], [8.771, 3.96, 0.046]], "Ta": [[7.245, 6.822, 7.59], [1.205, 8.484, 8.059], [7.671, 2.501, 3.348], [10.489, 6.264, 5.735], [7.175, 9.472, 5.6], [2.385, 4.086, 6.006], [5.344, 0.028, 2.908], [4.19, 6.288, 8.915], [9.937, 4.491, 1.546], [2.185, 5.431, 1.905], [9.849, 2.707, 5.585], [8.142, 9.13, 9.527], [4.614, 0.825, 6.81], [10.569, 9.878, 1.131], [9.399, 1.223, 8.426], [5.009, 6.672, 5.368], [6.113, 5.251, 2.238]], "Zr": [[2.4, 3.566, 9.182], [4.777, 8.989, 0.318], [7.414, 2.401, 10.709]]}}, "structure_relaxed_by_dft": {"cubic_cell_side_angstrom": 11.119, "positions_angstrom": {"Al": [[3.989, 0.673, 10.206], [0.221, 7.011, 11.058], [2.7, 2.263, 2.896], [3.108, 8.354, 3.38], [2.134, 10.836, 4.223]], "Hf": [[7.131, 3.3, 7.323], [10.764, 9.271, 4.56], [0.288, 1.98, 10.861], [1.126, 0.915, 6.894], [4.336, 3.203, 0.588], [7.74, 5.569, 10.54]], "O": [[6.245, 3.996, 0.536], [6.502, 9.389, 10.113], [9.433, 1.631, 10.332], [3.906, 8.036, 4.978], [8.926, 9.744, 5.416], [0.727, 3.804, 10.049], [3.595, 10.296, 10.917], [0.291, 1.499, 8.735], [7.265, 3.969, 9.249], [1.671, 0.964, 3.148], [1.099, 5.451, 5.894], [4.294, 1.678, 2.206], [0.378, 8.319, 1.099], [7.62, 1.873, 1.588], [6.871, 7.525, 5.652], [7.804, 2.776, 5.443], [9.086, 6.465, 6.98], [6.172, 6.169, 9.197], [2.529, 6.637, 3.222], [4.272, 5.105, 1.692], [0.179, 7.829, 9.489], [7.385, 8.77, 7.646], [5.936, 10.456, 1.336], [2.89, 5.021, 7.854], [4.097, 0.404, 8.489], [3.946, 4.497, 10.064], [5.363, 1.728, 10.672], [5.315, 2.526, 6.871], [2.737, 3.345, 4.288], [1.547, 9.155, 3.721], [6.081, 3.689, 3.294], [1.723, 6.154, 0.289], [0.714, 10.773, 5.378], [9.895, 6.061, 0.351], [6.978, 6.481, 0.998], [4.107, 7.32, 10.354], [10.176, 7.31, 4.226], [7.485, 1.511, 8.621], [10.114, 0.953, 6.576], [9.502, 2.099, 3.789], [5.828, 6.409, 3.656], [1.435, 10.276, 7.989], [9.862, 4.567, 5.137], [8.347, 4.461, 2.683], [3.968, 5.129, 5.561], [0.652, 2.785, 5.859], [10.7, 2.83, 1.371], [0.247, 8.036, 6.437], [3.758, 10.312, 3.592], [2.59, 2.525, 7.302], [5.984, 10.788, 6.425], [9.223, 3.065, 7.496], [0.368, 5.133, 2.473], [4.15, 8.289, 1.982], [2.786, 1.983, 10.494], [6.389, 9.707, 3.95], [2.442, 3.443, 1.577], [6.412, 1.133, 3.956], [3.018, 0.504, 5.758], [5.111, 7.062, 7.316], [2.761, 7.563, 8.175], [10.059, 10.118, 2.891], [9.104, 9.459, 0.04], [9.195, 10.458, 8.602], [6.736, 5.156, 6.676], [8.386, 7.174, 9.358], [0.496, 0.089, 0.378], [8.753, 3.95, 0.077]], "Ta": [[7.239, 6.785, 7.576], [1.179, 8.459, 8.044], [7.594, 2.501, 3.357], [10.458, 6.253, 5.692], [7.136, 9.442, 5.607], [2.376, 4.065, 5.956], [5.311, 11.108, 2.894], [4.17, 6.256, 8.897], [9.892, 4.491, 1.586], [2.182, 5.418, 1.918], [9.836, 2.687, 5.546], [8.165, 9.106, 9.497], [4.579, 0.837, 6.802], [10.573, 9.881, 1.136], [9.399, 1.236, 8.405], [4.998, 6.652, 5.365], [6.107, 5.266, 2.223]], "Zr": [[2.382, 3.521, 9.132], [4.833, 8.933, 0.322], [7.401, 2.392, 10.684]]}}, "run_times": ["melt and quench on the learned potential PET-MAD-S 1.6 (with VASP's single points, to correct its pressure), 6 runs (99 to 100 atoms): 4,722 to 6,425 s each on 4 vCPUs (AMD EPYC, Intel Xeon).", "r²SCAN+rVV10 relaxation in VASP, 6 runs (99 to 100 atoms): 613 to 1,842 s each on 16 vCPUs (AMD EPYC, Intel Xeon).", "r²SCAN response to a field in VASP, 4 runs (99 to 100 atoms): 1,066 to 3,986 s each on 16 vCPUs (AMD EPYC, Intel Xeon).", "r²SCAN+rVV10 force constants in VASP, 4 runs (99 to 100 atoms): 483 to 1,973 s each on 16 vCPUs (AMD EPYC, Intel Xeon).", "r²SCAN+rVV10 elastic constants in VASP, 6 runs (99 to 100 atoms): 756 to 1,313 s each on 16 vCPUs (AMD EPYC, Intel Xeon).", "HSE06 levels in VASP, 4 runs (99 to 100 atoms): 138 to 279 s each on 16 vCPUs (AMD EPYC, Intel Xeon).", "r²SCAN optical spectrum in VASP, 4 runs (99 to 100 atoms): 566 to 899 s each on 16 vCPUs (AMD EPYC, Intel Xeon)."]}